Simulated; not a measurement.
{"formula": "Fe3Co", "space_group": "P2/m", "property": "orbital make-up of the electronic states", "method": {"name": "r²SCAN, with Löwdin's projections of the states", "program": "our DFT code", "known_error": "In our tests on 61 crystals, our DFT code and VASP agreed within 0.05 eV on a centre and 1 point on a share nine times in ten, but another choice of orbitals often changes a share by 10 to 60% of itself, and typically moves a centre by 0.1 eV, or by 0.3 for an early metal's d and 0.7 for a metal's p."}, "notes": ["Our DFT code projects the states on free atoms' orbitals, made orthogonal by Löwdin's method, and our own script averages over energy, so counts and shares are approximate.", "A shell's centre is the mean energy of the middle 80% of its filled states, over all its element's atoms, and its marks are the means around their 10% and 90% points. Its count includes its share of the bonds, so a formally empty shell has one too.", "Energies are from the Fermi level, and states are counted down to −12 eV. A shell may have gaps between its marks, so its centre is a mean and needn't be a level. Weight in a distant band can pull a mark far out, and the centre too.", "Densities of states are of both spins, and are converged to about 5%, except beside narrow peaks and in dips. Those at the Fermi level are averaged over about 0.1 eV, so beside a steep edge they take in its tail.", "The rest of the states lies in shells that aren't named, such as most elements' outer s, or in no orbital, as between the atoms. Most metals' empty p shells aren't projected on, so their neighbours' counts and shares take in part of that weight.", "The remaining notes are on the crystal's structure and ground state.", "r²SCAN puts the magnetic metals Cr, Fe and Co too low in energy beside many of their compounds, so one that has been made can seem unstable, most of all where that element is among its competing phases.", "r²SCAN can give a metal moments that are too large, or that the real one lacks, and can choose the wrong order."], "caution": "The crystal's structure or ground state is in some doubt; see the notes after the results.", "structure": {"cell": {"a": 2.473, "b": 4.007, "c": 4.708, "beta": 100.41}, "sites": [["Fe", "1a", 0, 0, 0], ["Fe", "2n", 0.2592, 0.5, 0.7492], ["Co", "1g", 0.5, 0, 0.5]], "relaxed_in": "r²SCAN", "starting_structure": "a calculated one from the Alexandria database"}, "values": {"filled_shells": {"Fe 3d": {"electrons_per_atom": 6.8, "centre_eV": -2.5, "lower_mark_eV": -4.7, "upper_mark_eV": -0.8}, "Co 3d": {"electrons_per_atom": 7.7, "centre_eV": -2.79, "lower_mark_eV": -4.8, "upper_mark_eV": -1.3}}, "states_at_the_fermi_level_per_eV_per_atom": 0.33, "mean_states_per_eV_per_atom_in_ranges_from_the_fermi_level": {"−1.5 to 0 eV": 1.16, "−0.3 to 0 eV": 0.49, "0 to 0.3 eV": 0.32, "0 to 1.5 eV": 0.62}, "shares_at_the_fermi_level_percent": {"Fe 3d": 65, "Co 3d": 13, "the rest": 22}, "states_at_the_fermi_level_per_eV_per_atom_of_its_element": {"Fe 3d": 0.28, "Co 3d": 0.16}}, "ground_state": {"method": "r²SCAN", "program": "our DFT code", "energy_above_hull_meV_per_atom": 29, "magnetic_order": "ferromagnetic"}, "notes_on_the_results": {"notes": ["Within 1.5 eV of the Fermi level the density of states, per eV and atom and averaged over about 0.1 eV, is highest (1.90) at the lower end of that range. Within 1.5 eV of the Fermi level it is lowest (0.31) at +0.10 eV.", "The remaining notes are on the crystal's structure and ground state.", "Another structure of this formula, one from the Materials Project in space group P4/mmm, lies 24 meV per atom below the crystal."]}, "run_times": {"this_property": ["Our DFT code, r²SCAN single point with density of states (4 atoms, 1,008 k-points, 6,048-point k-mesh for the density of states, spin-polarised): 47 s on 16 vCPUs (AMD EPYC)."]}}